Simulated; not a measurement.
{"formula": "Mn3CoAsP3", "space_group": "Pm", "property": "band gap", "method": {"name": "HSE06, without phonons or spin–orbit coupling", "program": "dft", "known_error": "In our tests HSE06 closed several narrow gaps, of up to 0.3 eV, and an optical one of 0.75 eV. A zero can also be false where the real crystal has a lower symmetry."}, "notes": ["The run keeps the crystal's symmetry, so it could miss a gap that needs orbitals or charges to order.", "The remaining notes are on the crystal's structure and ground state.", "r²SCAN puts the magnetic metals Cr, Fe and Co too low in energy beside many of their compounds, so one that has been made can seem unstable, most of all where that element is among its competing phases.", "r²SCAN can give a metal moments that are too large, or that the real one lacks, and can choose the wrong order."], "values": {"band_gap_eV": 0.0}, "structure": {"cell": {"a": 5.264, "b": 3.31, "c": 5.876, "beta": 90.6}, "sites": [["Mn", "1a", 0, 0, 0], ["Mn", "1a", 0.4825, 0, 0.9097], ["Mn", "1b", 0.0007, 0.5, 0.3831], ["Co", "1b", 0.4853, 0.5, 0.4899], ["As", "1a", 0.7917, 0, 0.6165], ["P", "1a", 0.3059, 0, 0.2822], ["P", "1b", 0.1934, 0.5, 0.7686], ["P", "1b", 0.6857, 0.5, 0.1311]], "relaxed_in": "r²SCAN", "starting_structure": "a calculated one, made by putting other elements into a structure from the Materials Project or the Crystallography Open Database and relaxing it with the learned potential PET-OMat"}, "ground_state": {"method": "r²SCAN", "program": "dft", "energy_above_hull_meV_per_atom": 76, "band_gap_eV": 0.0, "magnetic_order": "antiferromagnetic"}, "run_times": {"this_property": ["HSE06 single point with band energies (16 atoms, 80 k-points, bands at 9 k-points, spin-polarised): 1.9 min on 16 vCPUs (AMD EPYC).", "HSE06 single point (16 atoms, 80 k-points, spin-polarised): 1.7 min on 16 vCPUs (AMD EPYC).", "Together these used 58 vCPU-minutes."]}}